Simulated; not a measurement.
{"film": "amorphous In₂O₃", "defect": "two H in an oxygen vacancy", "series": "Pairs of H in oxygen vacancies in amorphous In₂O₃, from site to site", "method": "Plane-wave PAW DFT in our DFT code, at the one k-point (¼, ¼, ¼) and at the film's own fixed lattice. r²SCAN found the structures, with the middle of a smooth cutoff at 330 eV in the searches and then at 540 eV. HSE06, DD-PBE0 and HISS are single points at those structures, at 510 eV. DD-PBE0 has 1/ε∞ = 0.243 of exact exchange, by the film's calculated ε∞, and HISS is a double range-separated hybrid. An even number of electrons was relaxed without spin, and then tested for a lower magnetic state in r²SCAN, but in the hybrids only at saddles with a narrow gap. \"HSE06, relaxed\" is no single point, but has each structure converged again in HSE06. At each charge DFT relaxed starting structures about the site, and for a full shell that stayed there a learned potential proposed more. The lowest form at the site was taken, which needn't be the lowest in the cell. Where hops were searched, it then settled, step by step, into any lower minimum that it reaches with its electrons kept, either over less than 0.2 eV or, if that minimum is no hop away, by a way no higher than its lowest hop. Values are for the settled form unless they say otherwise. At charge 0 only forms with both H on metals were searched, and others may lie lower. At +2, which was searched less widely, the pair is H₂, or one H on metal with a hydroxyl near it. A formation energy has the Fermi level at the conduction edge, counts O from ½O₂ and H from ½H₂ at rest, and has Kumagai and Oba's correction for a charge's images. A level (q/q′) is the Fermi level at which those charges tie. Levels are counted from the same method's conduction edge in the perfect cell, with its atoms at rest, so a negative one is in the gap and a positive one in the band. That edge is at Γ, from a 2×2×2 mesh. Electrons that spread over more than a quarter of the atoms are the band's, and give no value. Atoms' shares and charges, lengths and harmonic wavenumbers are r²SCAN's. A free energy adds the ideal gas and three modes for each atom that comes or goes, and no other change in the film's vibrations or edges. To see whether the glass itself had relaxed, each full shell's form was undone, with any missing O put back in the best of up to 25 holes. A form one hop away wasn't, and may include such a gain. It's the end of one of the lowest few hops, and others may end lower. In, Ga and Zn count as bonded to O within 2.65, 2.35 and 2.5 Å, and to H within 2.45, 2.2 and 2.25. A bond to O is broken or made if it passes that by 0.15 Å on both sides. Coordinates are in Å from the O, the vacant site, the H or the middle of two H.", "film's_making": "The film is modelled by 7 cubic, periodic and stoichiometric cells of 180 atoms, with no surface and no hydrogen of their own. A learned potential cooled each from a melt, at 30 K/ps from 1,900 to 700 K, at no pressure. Most compositions were cooled more slowly, but those like this one then tend to crystallise. 5 more of this film's cells were dropped for beginning to crystallise. r²SCAN relaxed the cells to zero pressure, though a cube keeps a shear stress of about 1 GPa, and aged them: it put a vacancy (neutral, and +2) or a proton at each O, or a hydride beside each metal atom, relaxed, undid that and relaxed again, and kept any form that was over 0.04 eV lower with no O–O or metal–metal bond. A wider search can still find lower ones. A sputtered or ALD film isn't made so, and its structure may differ.", "known_errors": "At 34 sites r²SCAN's search was repeated with twice the effort and another seed. Of their 60 forms, 49 kept their energy within 0.05 eV. Seven came out lower, by up to 0.4 eV (about 30% of r²SCAN's gap), and four higher, by up to 0.75. Forms in five compositions were relaxed again in cells eight times as large, in r²SCAN at the lower cutoff and with no new search. Some bare vacancies then gave their electrons to the band, and fell by 0.4 to 1.5 eV (30% of r²SCAN's gap or more), so the small cell can hold forms that a film wouldn't. They were all three neutral ones whose filled level lay within 0.3 eV of the conduction edge, three of 13 from there to 0.7, and seven of nine at +1 within 0.6, but none of 13 deeper forms. With electrons kept at the defect, 39 levels moved by 0.05 eV (root mean square; 4% of that gap), and 81 formation energies by 0.06, but 20 others, in which more than five atoms move over 0.5 Å, by 0.18 (15%). At the same structures, 16 r²SCAN levels differed in VASP by 0.04 eV, and 40 formation energies by 0.07 (root mean squares; 3 and 5% of the gap). From each method's conduction edge, 29 levels lay on average 0.57 eV higher in r²SCAN than in the RPA with G₀W₀'s edge, and 0.40 higher in HSE06 (19 and 14% of G₀W₀'s gap). DD-PBE0's and HISS's differed from the RPA's by 2 and 5% of it (root mean squares), though their gaps are 17% wider.", "lab_check": "We found no measured thermodynamic level or formation energy of this defect in an amorphous film, so those and their trends with composition are unchecked. HSE06's gap of amorphous InGaZnO₄ is 21% under measured ones, and DD-PBE0's and HISS's are 8 to 9% over.", "cell": {"atoms": "In72 O108", "side_Å": 13.43, "film's_density_g/cm³": 6.77}, "site": "cell 5, site 174 (In3), an O that was chosen at random, apart from its cell's others", "that_O_in_the_perfect_film": {"its_metals_(and_how_many_O_each_has)": "In at 2.09 Å (5 O), In at 2.14 Å (6 O), In at 2.17 Å (6 O)", "Bader_charge_e": -1.28, "electron's_potential_energy_over_the_mean_at_O_eV": 0.28}, "cell's_gap_eV": {"r²SCAN": 1.09, "HSE06": 1.99, "DD-PBE0": 2.61, "HISS": 2.88, "HSE06, relaxed": 2.06}, "calculated_static_permittivity_in_the_correction": 15.9, "charges": [{"charge": "+2", "starting_structures": "31", "hydrogen_is": "one H on metal and a hydroxyl", "hydrogen": [{"nearest_O_Å": 2.518, "its_metals": "In at 1.88 Å (4 O), In at 2.04 Å (5 O)", "other_H_Å": 2.901, "Bader_charge_e": -0.45}, {"nearest_O_Å": 0.985, "next_O_Å": 1.82, "between_those_O_Å": 2.8, "nearest_O's_metals": "In at 2.27 Å (5 O), In at 2.30 Å (4 O), In at 2.31 Å (5 O)", "other_H_Å": 2.901, "Bader_charge_e": 0.6}], "from_the_chosen_site_Å": 1.24, "film's_change": {"furthest_move": "O by 0.67 Å", "move_over_0.5_Å": "1 O"}, "atoms_within_3.5_Å_xyz": "H 0.98 0.85 0.65; H -0.98 -0.85 -0.65; O -0.21 -1.45 -0.50; In 1.26 -0.93 1.19; In -0.74 1.60 -1.52; O -2.34 0.34 -0.85; In 1.49 -1.36 -2.06; O -0.88 2.18 1.69; O 2.64 -1.17 -0.37; O 0.71 0.56 -2.76; O 0.85 2.93 -1.06; In 2.37 2.31 0.33; O 0.84 -2.95 1.39; In -2.78 1.66 0.97; O 1.27 -0.29 3.23", "H's_wavenumbers_cm⁻¹": [3299, 1344, 1065, 867, 829, 638], "formation_energy_eV": {"r²SCAN": 0.89, "HSE06": 0.85, "DD-PBE0": 1.41, "HISS": 1.73, "HSE06, relaxed": 0.98}, "of_which_the_images'_correction_in_r²SCAN_eV": 0.32, "to_add_for_a_free_energy_eV": {"for its O, against 0.2 bar of O₂": {"100 °C": -0.38}, "for its H, against 0.05 bar of H₂": {"100 °C": 0.73}, "note": "Those two gases can't be in equilibrium together. In H₂, water sets a far lower potential for O, which wasn't calculated."}}, {"charge": "+1", "starting_structures": "2, of which 2 gave electrons to the conduction band", "no_form": "r²SCAN found none here, and the hybrids weren't tried."}, {"charge": "0", "starting_structures": "39", "hydrogen_is": "two H on metals", "hydrogen": [{"nearest_O_Å": 2.643, "its_metals": "In at 1.82 Å (3 O), In at 2.04 Å (4 O)", "other_H_Å": 2.293, "Bader_charge_e": -0.42}, {"nearest_O_Å": 2.58, "its_metals": "In at 1.79 Å (5 O)", "other_H_Å": 2.293, "Bader_charge_e": -0.42}], "from_the_chosen_site_Å": 0.84, "film's_change": {"furthest_move": "O by 1.34 Å", "move_over_0.5_Å": "3 O and 1 In", "bonds_broken": "2 In–O", "bonds_made": "2 In–O"}, "atoms_within_3.5_Å_xyz": "H -0.06 -0.29 1.11; H 0.06 0.29 -1.11; In 1.18 -1.44 0.45; O -1.35 1.98 0.66; In -0.62 1.21 2.38; In -0.96 0.79 -2.49; In 2.06 1.91 -0.84; O 2.20 -1.53 -1.36; O 3.07 0.54 0.45; O -0.64 -2.48 -2.15; In -3.11 1.25 -0.19; O 1.88 -1.51 2.47; O 0.53 -3.39 0.35; O 0.62 2.51 -2.29; O -2.90 -0.10 -1.96", "H's_wavenumbers_cm⁻¹": [1571, 1473, 718, 618, 585, 491], "formation_energy_eV": {"r²SCAN": 3.78, "HSE06": 3.46, "DD-PBE0": 3.47, "HISS": 3.49, "HSE06, relaxed": 3.49}, "to_add_for_a_free_energy_eV": {"for its O, against 0.2 bar of O₂": {"100 °C": -0.38}, "for its H, against 0.05 bar of H₂": {"100 °C": 0.56}, "note": "Those two gases can't be in equilibrium together. In H₂, water sets a far lower potential for O, which wasn't calculated."}}], "level_(+2/0)_from_the_conduction_edge_eV": {"r²SCAN": 1.45, "HSE06": 1.3, "DD-PBE0": 1.03, "HISS": 0.88, "HSE06, relaxed": 1.25}, "stable_charge_at_the_conduction_edge,_before_any_hop": {"r²SCAN": "+2", "HSE06": "+2", "DD-PBE0": "+2", "HISS": "+2", "HSE06, relaxed": "+2"}, "those_methods_agree_on_it": true, "formation_energy_of_this_site's_vacancy_with_no_H,_before_any_settling_elsewhere,_by_charge_eV": {"+2": {"r²SCAN": 1.22, "HSE06": 1.17, "DD-PBE0": 1.74, "HISS": 2.16, "HSE06, relaxed": 1.3}}, "energy_of_filling_it_from_H₂,_for_each_H,_with_electrons_at_the_conduction_edge_eV": {"from charge +2 to 0": {"r²SCAN": 1.28, "HSE06": 1.14, "DD-PBE0": 0.86, "HISS": 0.66, "HSE06, relaxed": 1.09}}, "note_on_the_runs": "A run of rough relaxations has up to four, with the time of all and the steps of the longest.", "run_times": ["rough r²SCAN relaxations of a search, in our DFT code, 29 runs (180 to 181 atoms): 38 to 763 s each on 8 vCPUs (AMD EPYC).", "relaxations with a learned potential, and not DFT, 2 runs (181 atoms): 7 to 10 s each on one shared H100.", "r²SCAN relaxation and single point, in our DFT code, 3 runs (180 to 181 atoms): 271 to 407 s each on 8 vCPUs (AMD EPYC).", "single points in HSE06, DD-PBE0, HISS, with the search for lower states, in our DFT code, 3 runs (180 to 181 atoms): 36 to 47 s each on one H200.", "HSE06 relaxation and single point, in our DFT code, 3 runs (180 to 181 atoms): 24 to 26 s each on one H200.", "r²SCAN force constants by finite differences, in our DFT code, 3 runs (180 to 181 atoms): 316 to 847 s each on 8 vCPUs (AMD EPYC).", "the molecule O₂ in each method, in our DFT code (2 atoms): 53 s on one H200.", "the molecule H₂ in each method, in our DFT code (2 atoms): 69 s on one H200.", "r²SCAN relaxation and single point, in our DFT code (180 atoms): 15 s on one H200.", "single points in r²SCAN, HSE06, DD-PBE0, HISS, with the search for lower states, in our DFT code (180 atoms): 147 s on one H200.", "single points in HSE06, with the search for lower states, in our DFT code (180 atoms): 46 s on one H200."]}